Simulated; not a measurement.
{"formula": "AcOBr", "space_group": "P4/nmm", "property": "band gap under pressure", "method": {"name": "r²SCAN, from cells of slightly less and more volume with the shape and atoms relaxed, at 0 K", "program": "dft", "known_error": "In our tests of r²SCAN on nine mostly stiff crystals without moments, the gap's dE/d ln V was on average 1.0 eV from the measured one and its dE/dP 7 meV per GPa, though a soft crystal's error per GPa can be many times that."}, "notes": ["The slopes leave out spin–orbit coupling, which can change them.", "The remaining notes are on the crystal's structure and ground state.", "The gap in r²SCAN is typically 20 to 30% too narrow, by our tests.", "With spin–orbit coupling a gap in r²SCAN is usually too narrow, so it needn't be nearer the real one than the gap without."], "values": {"gap_slope_with_pressure_meV_per_GPa": -80.3, "gap_slope_with_log_volume_eV": 3.95, "least_direct_gap_slope_with_log_volume_eV": 3.95, "hydrostatic_bulk_modulus_GPa": 49.3}, "structure": {"origin_choice": 2, "cell": {"a": 4.307, "c": 7.602}, "sites": [["Ac", "2c", 0.25, 0.25, 0.1642], ["O", "2a", 0.75, 0.25, 0], ["Br", "2c", 0.25, 0.25, 0.6363]], "relaxed_in": "r²SCAN", "starting_structure": "a measured one from the Crystallography Open Database"}, "ground_state": {"method": "r²SCAN", "program": "dft", "energy_above_hull_meV_per_atom": 0, "band_gap_eV": 4.73, "band_gap_with_spin_orbit_eV": 4.56, "magnetic_order": "none"}, "notes_on_the_results": {"notes": ["With 2% less and more volume (steps of 0.02 in ln V), and the shape and atoms relaxed, the pressure changes by +1.11 and −0.86 GPa, which is a bulk modulus of 49.3 GPa. Each 1% of volume changes a by 0.11% and c by 0.78%.", "The r²SCAN gap changes by −78 meV when squeezed and by +80 meV when stretched, so dE/d ln V is 3.95 eV and dE/dP is −80.3 meV per GPa.", "The gap stays direct, so the least direct gap has nearly the same slope."]}, "run_times": {"this_property": ["r²SCAN relaxation in a fixed cell, 7 runs (6 atoms, 294 k-points): from 16 s (1 step) to 37 s (5 steps) on 4 vCPUs (AMD EPYC), summing to 3.5 min.", "r²SCAN single point with band energies, 3 runs (6 atoms, 64 k-points, bands at 24 k-points): 6 to 7 s each on 4 vCPUs (AMD EPYC), summing to 19 s.", "Together these used 15 vCPU-minutes."]}}